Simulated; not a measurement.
{"material": "ZnO with Mg on 25% of the cation sites, stress-free", "series": ["ZnO with n Mg on cation sites, in a cell of 48 formula units, stress-free: the number n changes", "Wurtzites with 12 Mg on cation sites, in a cell of 48 formula units, stress-free: the host changes", "ZnO with 12 X on cation sites, in a cell of 48 formula units, stress-free: the element X changes", "ZnO with 12 Mg on cation sites, in a cell of 48 formula units, stress-free: the dopants' arrangement changes"], "method": "Plane-wave PAW DFT in our DFT code, with static nuclei, in a neutral periodic cell of 48 formula units, Zn36Mg12O48. Structures were searched with the learned potential PET-MAD, which also proposed the steps, and relaxed on r²SCAN+rVV10's forces at the k-point (¼, ¼, ¼). Values in r²SCAN, PBEsol and LDA are each relaxed again in that functional, on its own lattice, and HSE06's are single points on the r²SCAN+rVV10 structures. Energies, gaps and charges are taken on four k-points that include Γ, after a search for lower electronic states, which also tries spin in the main method, and in the others if the gap is narrow. A gap is between the last filled and the first empty level there, a defect's included. The smooth cutoff is centred at 570 eV, or 510 eV in HSE06. The cell's size and c/a are free, and it keeps its hexagonal or cubic shape. The cations are in one fixed quasi-random arrangement. Coordinations are Hoppe's effective ones, with their weighted bond lengths. The layered structure is the wurtzite's own cell, relaxed with each column's mean buckling held at zero, so it needn't be a minimum. Rock salt and zinc blende have a quasi-random arrangement of their own. Two cells' levels are lined up by the mean electrostatic potential at their O atoms. There is no vibrational, surface or interface energy.", "known_errors": ["The checks against measurements give mean differences, for r²SCAN+rVV10 unless another method is named. Our marks were set beforehand. A value's is in brackets, and changes between compositions or stresses have to be within 50% of their size, with 80% going the right way.", "The lattice constant a, against AlScN and GaScN films: 0.8% off on 13 values (mark 1%); the changes are 31% off; 9 of 9 go the right way. This met our marks.", "The ratio c/a, against AlScN, AlBN, GaScN and ZnMgO films: 0.9% off on 20 values (mark 1.5%); the changes are 33% off; 12 of 12 go the right way. This met our marks.", "The HSE06 gap, against AlScN, AlBN, AlYN and ZnMgO films: 12% off on 13 values (mark 10%); the changes are 39% off; 7 of 8 go the right way. This missed our marks.", "The dopant's share past which rock salt is lower than wurtzite, against where it first appears in films: 33% off on 4 values (mark 25%). This missed our marks. It's 49% against 35 to 40% in AlScN, 37% against 58% in ZnMgO, and 19% against 30% in AlCrN.", "Other dopants weren't checked, nor the effects of vacancies or strain.", "VASP's r²SCAN+rVV10 differs by 1% on 7 energies (of 339 meV per formula unit on average).", "In undoped crystals, on 33 energies (of 350 meV per formula unit on average), the differences from the RPA are 3% for r²SCAN+rVV10, 5% for r²SCAN, 9% for PBEsol, 6% for LDA and 4% for HSE06.", "A doped cell's stress-free phases are searched twice, the second time harder. So a lower form may remain.", "Another quasi-random arrangement of the dopants changed 36 energies between phases by 5% on average, and 27 meV per formula unit at most."], "energy_over_the_wurtzite_phase_meV_per_formula_unit": {"layered hexagonal (held flat)": {"r²SCAN+rVV10": 59.7, "r²SCAN": 71.2, "PBEsol": 73.1, "LDA": 69.8, "HSE06": 84.8, "methods_agree_on_the_sign": "yes"}, "rock salt": {"r²SCAN+rVV10": 50.1, "r²SCAN": 100.8, "PBEsol": 111.2, "LDA": 92.7, "HSE06": 153.9, "methods_agree_on_the_sign": "yes"}, "zinc blende": {"r²SCAN+rVV10": 24.8, "r²SCAN": 25.3, "PBEsol": 21.2, "LDA": 20.3, "HSE06": 30.2, "methods_agree_on_the_sign": "yes"}}, "lowest_of_these": {"r²SCAN+rVV10": "wurtzite", "r²SCAN": "wurtzite", "PBEsol": "wurtzite", "LDA": "wurtzite", "HSE06": "wurtzite"}, "changes": {"from": "ZnO, stress-free", "the layered hexagonal (held flat) phase's energy over the wurtzite phase's, in meV per formula unit": {"r²SCAN+rVV10": -47.9, "r²SCAN": -47.6, "PBEsol": -48.6, "LDA": -54.6, "HSE06": -46.4, "methods_agree_on_the_sign": "yes"}, "the rock salt phase's energy over the wurtzite phase's, in meV per formula unit": {"r²SCAN+rVV10": -101.6, "r²SCAN": -105.1, "PBEsol": -113.0, "LDA": -124.0, "HSE06": -109.5, "methods_agree_on_the_sign": "yes"}, "the zinc blende phase's energy over the wurtzite phase's, in meV per formula unit": {"r²SCAN+rVV10": 7.4, "r²SCAN": 7.3, "PBEsol": 7.2, "LDA": 7.1, "HSE06": 7.3, "methods_agree_on_the_sign": "yes"}, "the wurtzite phase's gap, in eV": {"r²SCAN+rVV10": 0.62, "r²SCAN": 0.61, "PBEsol": 0.57, "LDA": 0.59, "HSE06": 0.58, "methods_agree_on_the_sign": "yes"}, "the wurtzite phase's last filled and first empty levels, in eV": {"HSE06": [-0.44, 0.14]}}, "phases": {"wurtzite": {"search": "PET-MAD relaxed 51 starts, of which 51 kept this phase, and r²SCAN+rVV10 refined 2.", "r²SCAN+rVV10": {"a_A": 3.235, "c_A": 5.169, "c_over_a": 1.598, "mean_u": 0.3821, "least_and_most_buckling_of_a_column_A": [0.6, 0.62], "volume_per_cation_site_A3": 23.42, "by_element": {"Zn": {"coordination": 4.0, "bond_A": 1.97, "bader_charge_e": 1.28}, "Mg": {"coordination": 4.0, "bond_A": 1.96, "bader_charge_e": 1.74}, "O": {"coordination": 4.0, "bond_A": 1.967, "bader_charge_e": -1.39}}}, "r²SCAN": {"a_A": 3.244, "c_A": 5.185}, "PBEsol": {"a_A": 3.24, "c_A": 5.189}, "LDA": {"a_A": 3.2, "c_A": 5.129}, "gap_eV": {"r²SCAN+rVV10": 1.83, "r²SCAN": 1.87, "PBEsol": 1.29, "LDA": 1.4, "HSE06": 3.15}}, "layered hexagonal (held flat)": {"r²SCAN+rVV10": {"a_A": 3.434, "c_A": 4.359, "c_over_a": 1.269, "mean_u": 0.5, "least_and_most_buckling_of_a_column_A": [0.0, 0.0], "volume_per_cation_site_A3": 22.25, "by_element": {"Zn": {"coordination": 4.6, "bond_A": 2.033, "bader_charge_e": 1.3}, "Mg": {"coordination": 4.8, "bond_A": 2.028, "bader_charge_e": 1.74}, "O": {"coordination": 4.6, "bond_A": 2.032, "bader_charge_e": -1.41}}}, "r²SCAN": {"a_A": 3.441, "c_A": 4.378}, "PBEsol": {"a_A": 3.437, "c_A": 4.391}, "LDA": {"a_A": 3.398, "c_A": 4.327}, "gap_eV": {"r²SCAN+rVV10": 1.77, "r²SCAN": 1.82, "PBEsol": 1.24, "LDA": 1.36, "HSE06": 3.05}, "last_filled_and_first_empty_levels'_shifts_from_the_wurtzite_phase_eV": {"HSE06": [0.2, 0.1]}}, "rock salt": {"search": "PET-MAD relaxed 51 starts, of which 51 kept this phase, and r²SCAN+rVV10 refined 2.", "r²SCAN+rVV10": {"a_A": 4.24, "volume_per_cation_site_A3": 19.06, "by_element": {"Zn": {"coordination": 6.0, "bond_A": 2.126, "bader_charge_e": 1.33}, "Mg": {"coordination": 6.0, "bond_A": 2.103, "bader_charge_e": 1.75}, "O": {"coordination": 6.0, "bond_A": 2.12, "bader_charge_e": -1.43}}}, "r²SCAN": {"a_A": 4.252}, "PBEsol": {"a_A": 4.252}, "LDA": {"a_A": 4.2}, "gap_eV": {"r²SCAN+rVV10": 2.17, "r²SCAN": 2.16, "PBEsol": 1.44, "LDA": 1.68, "HSE06": 3.37}, "last_filled_and_first_empty_levels'_shifts_from_the_wurtzite_phase_eV": {"HSE06": [0.28, 0.5]}}, "zinc blende": {"search": "PET-MAD relaxed 51 starts, of which 51 kept this phase, and r²SCAN+rVV10 refined 2.", "r²SCAN+rVV10": {"a_A": 4.541, "volume_per_cation_site_A3": 23.4, "by_element": {"Zn": {"coordination": 4.0, "bond_A": 1.969, "bader_charge_e": 1.27}, "Mg": {"coordination": 4.0, "bond_A": 1.958, "bader_charge_e": 1.73}, "O": {"coordination": 4.0, "bond_A": 1.966, "bader_charge_e": -1.39}}}, "r²SCAN": {"a_A": 4.554}, "PBEsol": {"a_A": 4.551}, "LDA": {"a_A": 4.495}, "gap_eV": {"r²SCAN+rVV10": 1.71, "r²SCAN": 1.74, "PBEsol": 1.18, "LDA": 1.28, "HSE06": 3.0}, "last_filled_and_first_empty_levels'_shifts_from_the_wurtzite_phase_eV": {"HSE06": [0.03, -0.12]}}}, "r²SCAN+rVV10_structure_of_the_wurtzite_phase": {"cell_A": [[9.705, 0.0, 0.0], [0.0, 11.206, 0.0], [0.0, 0.0, 10.338]], "fractional_positions": {"Zn": "0.0007 0.9995 0.9985; 0.1685 0.2496 0.9992; 0.9998 0.1663 0.2490; 0.1667 0.4166 0.2489; 0.9996 0.9995 0.4993; 0.1654 0.2508 0.4996; 0.9999 0.1681 0.7493; 0.1684 0.4174 0.7495; 0.0004 0.4995 0.9999; 0.0010 0.6675 0.2494; 0.1658 0.9159 0.2505; 0.9991 0.4987 0.4993; 0.1659 0.7501 0.5013; 0.9989 0.6664 0.7493; 0.1664 0.9170 0.7504; 0.3340 0.1672 0.2528; 0.5013 0.4158 0.2518; 0.5010 0.2500 0.5018; 0.3352 0.5009 0.0019; 0.4981 0.7512 0.0004; 0.5009 0.9167 0.2502; 0.5009 0.7497 0.5005; 0.4990 0.9158 0.7511; 0.8327 0.2482 0.9996; 0.6666 0.1653 0.2504; 0.6667 0.9991 0.5012; 0.8331 0.2502 0.5001; 0.6665 0.1674 0.7508; 0.8338 0.4176 0.7512; 0.6647 0.5000 0.0010; 0.8344 0.7496 0.9997; 0.8334 0.9167 0.2495; 0.6687 0.5004 0.5006; 0.8326 0.7493 0.4992; 0.6674 0.6676 0.7507; 0.8346 0.9167 0.7497", "Mg": "0.1646 0.7500 0.9990; 0.3318 0.0011 0.0005; 0.4996 0.2514 0.0000; 0.3333 0.9987 0.4998; 0.3328 0.1661 0.7495; 0.5007 0.4178 0.7489; 0.3323 0.6687 0.2507; 0.3324 0.5000 0.4995; 0.3333 0.6659 0.7503; 0.6678 0.9991 0.9981; 0.8332 0.4157 0.2481; 0.6662 0.6673 0.2480", "O": "0.0001 0.9998 0.1901; 0.1673 0.2496 0.1908; 0.9996 0.1664 0.4404; 0.1669 0.4169 0.4404; 0.0003 0.0009 0.6905; 0.1674 0.2503 0.6911; 0.0006 0.1668 0.9406; 0.1680 0.4170 0.9412; 0.9995 0.4999 0.1911; 0.1671 0.7500 0.1888; 0.9999 0.6661 0.4409; 0.1669 0.9164 0.4414; 0.0005 0.4996 0.6906; 0.1670 0.7496 0.6928; 0.9999 0.6659 0.9403; 0.1676 0.9162 0.9416; 0.3331 0.0004 0.1914; 0.5002 0.2499 0.1903; 0.3334 0.1659 0.4439; 0.4999 0.4170 0.4436; 0.3332 0.0003 0.6901; 0.4990 0.2508 0.6935; 0.3350 0.1664 0.9397; 0.4996 0.4166 0.9392; 0.3344 0.5014 0.1937; 0.4993 0.7497 0.1918; 0.3329 0.6664 0.4411; 0.4998 0.9166 0.4415; 0.3349 0.5008 0.6895; 0.4994 0.7492 0.6918; 0.3315 0.6673 0.9407; 0.4990 0.9183 0.9424; 0.6669 0.9995 0.1885; 0.8330 0.2496 0.1909; 0.6665 0.1659 0.4415; 0.8332 0.4161 0.4384; 0.6665 0.9999 0.6926; 0.8328 0.2509 0.6910; 0.6650 0.1660 0.9421; 0.8327 0.4162 0.9426; 0.6673 0.5003 0.1920; 0.8331 0.7497 0.1910; 0.6665 0.6664 0.4384; 0.8330 0.9164 0.4406; 0.6673 0.5008 0.6916; 0.8332 0.7504 0.6901; 0.6658 0.6672 0.9423; 0.8337 0.9162 0.9405"}}, "run_times": ["one phase's search with PET-MAD, and its r²SCAN+rVV10 relaxations in our DFT code, 3 runs (96 atoms): 108 to 127 s each on 4 vCPUs (AMD EPYC).", "one phase's search with PET-MAD, and its r²SCAN+rVV10 relaxations in our DFT code, 3 runs (96 atoms): 92 to 152 s each on 8 vCPUs (AMD EPYC).", "one route's r²SCAN+rVV10 relaxations and elastic bands in our DFT code, with starts and steps from PET-MAD (96 atoms): 634 s on 4 vCPUs (AMD EPYC).", "r²SCAN+rVV10 single points in our DFT code, with a search for lower electronic states and Bader charges (96 atoms): 381 s on 8 vCPUs (AMD EPYC).", "the phases, bands and saddle relaxed again in r²SCAN, in our DFT code, with steps from PET-MAD (96 atoms): 421 s on 4 vCPUs (AMD EPYC).", "r²SCAN single points in our DFT code, with a search for lower electronic states (96 atoms): 102 s on 8 vCPUs (AMD EPYC).", "the phases, bands and saddle relaxed again in PBEsol, in our DFT code, with steps from PET-MAD (96 atoms): 376 s on 4 vCPUs (AMD EPYC).", "PBEsol single points in our DFT code, with a search for lower electronic states (96 atoms): 70 s on 8 vCPUs (AMD EPYC).", "the phases, bands and saddle relaxed again in LDA, in our DFT code, with steps from PET-MAD (96 atoms): 434 s on 4 vCPUs (AMD EPYC).", "LDA single points in our DFT code, with a search for lower electronic states (96 atoms): 67 s on 8 vCPUs (AMD EPYC).", "HSE06 single points in our DFT code, with a search for lower electronic states (96 atoms): 46 s on one H200."]}